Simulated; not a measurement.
{"formula": "Zr2Ni2Bi", "space_group": "P4/mbm", "property": "Bader charges", "method": {"name": "r²SCAN, with Bader's analysis of the density", "program": "our DFT code", "known_error": "In our tests on over 100 crystals, our DFT code's and VASP's mean charges of an element differed by 0.01 e in the median, and by about 0.3 e at most, in perchlorates, where our DFT code's match a calculation with all the electrons."}, "notes": ["A Bader charge is not an oxidation state: in a salt it's usually smaller, and in an alloy it also counts how the atoms share the space.", "Our own script averages the atoms' charges, and gives any maximum of the density on a bond between two like atoms of a non-metal or metalloid to those atoms.", "Electrons between the atoms, as in an electride, count as an atom's unless the density has a maximum there.", "The values leave out spin–orbit coupling."], "structure": {"cell": {"a": 6.967, "c": 3.681}, "sites": [["Zr", "4g", 0.1642, 0.6642, 0], ["Ni", "4h", 0.3772, 0.8772, 0.5], ["Bi", "2b", 0, 0, 0.5]], "relaxed_in": "r²SCAN", "starting_structure": "a calculated one from the Alexandria database"}, "values": {"mean_charges_e": {"Zr": 1.49, "Ni": -1.13, "Bi": -0.72}, "mean_basin_volumes_Å3": {"Zr": 14.8, "Ni": 16.8, "Bi": 26.2}}, "ground_state": {"method": "r²SCAN", "program": "our DFT code", "energy_above_hull_meV_per_atom": 53, "magnetic_order": "none"}, "run_times": {"this_property": ["Our DFT code, r²SCAN single point with Bader charges (10 atoms, 450 k-points): 31 s on 4 vCPUs (AMD EPYC)."]}}